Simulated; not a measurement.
{"formula": "Sc3NiRh2Ga3", "space_group": "P-62m", "property": "plasma frequency and Fermi velocity", "method": {"name": "r²SCAN", "program": "The DFT code and BoltzTraP2 26.3.1", "known_error": "In our tests on 28 metals, its plasma frequencies missed the measured ones by 13% in the median and were mostly too high, most of all in the magnets Fe and FeSn, at 1.7 and 2.6 times the measured."}, "notes": ["BoltzTraP2 interpolated the bands from 1960 irreducible k-points. The sums over the Fermi surface are at 300 K, without spin–orbit coupling. The plasma frequency is Drude's, unscreened. All electrons are taken to have one mean free path λ, which isn't calculated. Correlations that make electrons heavier are left out."], "structure": {"cell": {"a": 7.041, "c": 3.392}, "sites": [["Sc", "3f", 0.4011, 0, 0], ["Ni", "1a", 0, 0, 0], ["Rh", "2d", "1/3", "2/3", 0.5], ["Ga", "3g", 0.7456, 0, 0.5]], "relaxed_in": "r²SCAN", "starting_structure": "a calculated one from the Open Quantum Materials Database"}, "values": {"plasma_frequency_eV": 3.6, "rms_fermi_velocity_1e5_m_per_s": 3.96, "resistivity_times_mean_free_path_1e-16_ohm_m2": 16.9, "lowest_plasma_frequency_eV": 3.13, "highest_plasma_frequency_eV": 4.38, "resistivity_times_mean_free_path_along_best_axis_1e-16_ohm_m2": 13.2, "resistivity_times_mean_free_path_along_worst_axis_1e-16_ohm_m2": 19.5}, "ground_state": {"method": "r²SCAN", "program": "dft", "energy_above_hull_meV_per_atom": 22, "magnetic_order": "none"}, "notes_on_the_results": {"notes": ["The plasma frequency is 3.13 eV in the ab plane and 4.38 along c, with a root mean square of 3.60. On their own k-mesh, these sums have 0.51 states per eV and atom at the Fermi level.", "The resistivity times λ is 19.5 × 10⁻¹⁶ Ω m² in the ab plane and 13.2 along c, with a harmonic mean of 16.9."]}, "run_times": {"this_property": ["r²SCAN single point with band energies, 2 runs (9 atoms, 432 k-points): 25 s (bands at 64 k-points) and 31 s (bands at 140 k-points) on 4 vCPUs (AMD EPYC).", "r²SCAN single point with band energies, 8 runs (9 atoms, 432 k-points): from 13 s (bands at 294 k-points) to 33 s (bands at 980 k-points) on 16 vCPUs (AMD EPYC), summing to 2.9 min.", "BoltzTraP2, band interpolation and Boltzmann transport, 5 runs (9 atoms): from 5 s (6 bands, 64 irreducible k-points) to 35 s (7 bands, 1,960 irreducible k-points) on 4 vCPUs (Intel Xeon), summing to 61 s.", "Together these used 54 vCPU-minutes."]}}